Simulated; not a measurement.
{"title": "On CuCl₂(001), HCOOH hands one HCOO to one Cu atom, and leaves with one of the surface's halogen atoms", "sort": "barrier of a ligand exchange", "process": "A model of a step in thermal atomic layer etching. Materials and reagents are varied systematically, so this pair needn't be a known or workable etch.", "equation": "Cl* + HCOOH → HCOO* + HCl", "notation": "A star marks what is bound to the surface. Each gas is the one written molecule, though some would condense or form dimers, as those of Al and Ga do strongly.", "surface": "CuCl₂(001). The reacting atom is one of the top Cu atoms, chosen for its low coordination. It starts with 4 Cl as neighbours, of which no Cl is terminal. Only paths that hand the ligand to that atom were searched.", "series": [{"series": "On chlorides, heavier halides and chlorinated surfaces, HCOOH hands one HCOO to a metal atom, and leaves with one of the surface's halogen atoms", "what_changes": "the surface", "here": "CuCl₂(001)"}, {"series": "On CuCl₂(001), HL hands one L to one Cu atom, and leaves with one of the surface's halogen atoms", "what_changes": "the ligand L", "here": "HCOO"}], "method": {"slab": "The slab was cut from the crystal, at r²SCAN+rVV10's lattice, as a stoichiometric and nonpolar one whose ending the learned potential PET-MAD chose. Both its sides were relaxed in r²SCAN+rVV10 before its lowest atoms were held. Its ions start in high spin, all parallel. The searches for lower electronic states keep that order, and no Hubbard U is used. For this record DFT relaxed all but the 30 held atoms of the slab's 90 (Cu₃₀Cl₆₀), in a periodic cell of 13.04 by 13.04 Å at 101° (1.67 nm²) that is 25 Å high.", "dft": "Plane-wave PAW DFT, with a cutoff of 540 eV (around which the plane waves fade out), the Γ point alone, Gaussian smearing of 0.02 eV and a dipole correction. Each gas is one molecule in a box, at the same cutoff. Structures were converged on r²SCAN+rVV10's own forces, to 0.03 eV/Å unless a doubt says otherwise, by our optimiser, in which a learned potential only chooses the next point. Each energy is then a single point with a search for lower electronic states, magnetic ones included. The values in HSE06-D3(BJ), rev-vdW-DF2 and RPBE are such single points on r²SCAN+rVV10's structures, and not those methods' own minima or saddles. RPBE has no dispersion term, so can put a state that dispersion binds, as it does a large adsorbed molecule, far too high.", "search": "Paths were searched with the potential PET-MAD (PET-MAD-S 1.6, learned from r²SCAN without spin), with D3(BJ) added. From 32 choices of reacting atoms it relaxed 202 poses with the bonds half made, tried to climb from 44 of them to saddles, and drove the bonds from 20 other starts, and found 23 paths, repeats included. The choices were of these sorts: H goes to a bridging Cl of the same Cu atom; H goes to a bridging Cl that isn't bonded to that Cu atom. 7 of the lowest paths were then tried in the DFT run that was kept. The record gives one that runs downhill from the gas if there is one, and otherwise the lowest, preferring those without side reactions. Each saddle has a negative curvature in DFT, and was followed down on both sides. A lower path, or another reaction altogether, may exist. Any barrier between the gas and the path's start wasn't searched for in DFT. Where a path's products lie above its saddle, it was ranked mostly by their energy in the potential. The potential also searched for deeper bound states, from about 30 starts in which the ligand had already passed. By the potential, none was deep enough for its rise to the products to exceed the path's largest.", "zero_point_terms": "They are harmonic, from the vibrations of 11 atoms at and around the reacting bonds, with all the others held."}, "known_errors": ["This sort missed our check against the temperatures at which chlorosilanes begin to exchange Cl for F on fluoride powders, which tests only an order. Over 14 cases, the path's highest point over the free reagent in r²SCAN+rVV10 put 16 of 22 like pairs (73%) in the measured order, where the mark was 75% and chance gives 50%. No other reagent or sort of surface was tested. Si(CH₃)₄, which doesn't react, lay above SiCl₄ on 5 of the 5 fluorides that have both values, where the mark was 5 of 6. No single step's measured barrier was found.", "A search with twice the effort and another seed led DFT to a highest saddle or a product over 0.1 eV lower in 8 of 28 repeated cases (by up to 1.19 eV), and to another sort of outcome in 3. On bare oxides alone, it found a lower one in 4 of 7. A finer k-mesh changed 14 cases' energies by 0.003 eV on average (0.4% of their mean size), and by at most 0.01.", "Molecules and crystals passed our check of the changes between like cases, against measured or tabulated enthalpies, which include the vibrations that these energies lack. r²SCAN+rVV10's mean errors, with their shares of the enthalpies' mean size, were 0.17 eV (5%) for 19 sublimations of halides, 0.10 eV (9%) for 13 gaseous dimers and adducts, 0.31 eV (33%) for 9 gas reactions that each exchange two to four F for Cl (half of it from InF₃ alone) and 0.33 eV (35%) for 4 reactions that form gaseous acetylacetonates. In the first two groups its values mostly lie above the enthalpies. On r²SCAN+rVV10's structures the four shares were 4, 8, 50 and 52% in HSE06-D3(BJ); 11, 10, 39 and 46% in rev-vdW-DF2; 43, 42, 41 and 53% in RPBE; 4, 5, 35 and 24% in ωB97M-V.", "Energies are electronic ones, extrapolated to no smearing, with no zero-point, thermal or entropy terms and no spin–orbit coupling. They hold for this slab and coverage, and the slab's size wasn't varied for this case."], "doubts": ["Some of these results are doubtful; see the notes after them."], "reacting_bonds": {"site_and_mechanism": "H goes to a bridging Cl of the same Cu atom", "bonds_to_form": ["O94–Cu22", "H91–Cl73"], "bonds_to_break": ["H91–O92"], "bonds_free_to_break_or_stay": ["Cl73–Cu22"]}, "outcome": "One saddle was found on the path.", "values": [{"quantity": "barrier", "definition": "The energy of the saddle less that of the adsorbed complex. The path itself starts 0.39 eV above the latter, and no barrier between those two was calculated.", "eV": {"r²SCAN+rVV10": 2.03, "HSE06-D3(BJ)": 2.22, "rev-vdW-DF2": 1.81, "RPBE": 1.65}, "agreement": "The slab's 3 methods with dispersion span 0.41 eV, or 20% of r²SCAN+rVV10's value.", "zero_point_term_to_add_eV": {"r²SCAN+rVV10": -0.11}}, {"quantity": "saddle's energy from the gas", "definition": "The energy of the saddle less that of the reactants apart. It's negative where the saddle lies below the gas's level.", "eV": {"r²SCAN+rVV10": 1.8, "HSE06-D3(BJ)": 1.99, "rev-vdW-DF2": 1.61, "RPBE": 1.74}, "agreement": "The slab's 3 methods with dispersion agree on the sign, and span 0.38 eV, or 21% of r²SCAN+rVV10's value. RPBE, without dispersion, has the same sign as r²SCAN+rVV10.", "zero_point_term_to_add_eV": {"r²SCAN+rVV10": -0.09}}, {"quantity": "reverse barrier", "definition": "The energy of the saddle less that of the path's end.", "eV": {"r²SCAN+rVV10": 1.34, "HSE06-D3(BJ)": 1.4, "rev-vdW-DF2": 1.05, "RPBE": 0.64}, "agreement": "The slab's 3 methods with dispersion span 0.35 eV, or 26% of r²SCAN+rVV10's value.", "zero_point_term_to_add_eV": {"r²SCAN+rVV10": -0.01}}, {"quantity": "largest rise", "definition": "Each method's own largest rise from one state to a later one, between the reactants and the products, among the states that it calculated. In r²SCAN+rVV10 it's from the adsorbed complex to the saddle.", "eV": {"r²SCAN+rVV10": 2.03, "HSE06-D3(BJ)": 2.22, "rev-vdW-DF2": 1.81, "RPBE": 1.74}, "agreement": "The slab's 3 methods with dispersion span 0.41 eV, or 20% of r²SCAN+rVV10's value.", "zero_point_term_to_add_eV": {"r²SCAN+rVV10": -0.11}}, {"quantity": "adsorption energy", "definition": "The energy of the adsorbed complex less that of the reactants apart. It's negative where the gas binds, before it reacts. Only places near the reacting sites were searched.", "eV": {"r²SCAN+rVV10": -0.23, "HSE06-D3(BJ)": -0.23, "rev-vdW-DF2": -0.2, "RPBE": 0.09}, "agreement": "The slab's 3 methods with dispersion agree on the sign, and span 0.03 eV, or 13% of r²SCAN+rVV10's value. RPBE, without dispersion, has the opposite sign to r²SCAN+rVV10.", "zero_point_term_to_add_eV": {"r²SCAN+rVV10": 0.02}}, {"quantity": "reaction energy", "definition": "The energy of the products apart less that of the reactants apart. It's negative where the step releases energy. The surface after was relaxed from this path's end, and may not be in its lowest form.", "eV": {"r²SCAN+rVV10": 0.66, "HSE06-D3(BJ)": 0.83, "rev-vdW-DF2": 0.76, "RPBE": 1.06}, "agreement": "The slab's 3 methods with dispersion agree on the sign, and span 0.17 eV, or 26% of r²SCAN+rVV10's value. RPBE, without dispersion, has the same sign as r²SCAN+rVV10.", "zero_point_term_to_add_eV": {"r²SCAN+rVV10": -0.11}}, {"quantity": "reaction energy before anything leaves", "definition": "The energy of the path's end less that of the reactants apart.", "eV": {"r²SCAN+rVV10": 0.46, "HSE06-D3(BJ)": 0.6, "rev-vdW-DF2": 0.56, "RPBE": 1.1}, "agreement": "The slab's 3 methods with dispersion agree on the sign, and span 0.14 eV, or 30% of r²SCAN+rVV10's value. RPBE, without dispersion, has the same sign as r²SCAN+rVV10.", "zero_point_term_to_add_eV": {"r²SCAN+rVV10": -0.08}}, {"quantity": "desorption energy of what leaves", "definition": "The energy of the products apart less that of the path's end. It includes the surface's relaxation afterwards, and no barrier to it was searched for.", "eV": {"r²SCAN+rVV10": 0.2, "HSE06-D3(BJ)": 0.24, "rev-vdW-DF2": 0.2, "RPBE": -0.04}, "agreement": "The slab's 3 methods with dispersion agree on the sign, and span 0.04 eV, or 20% of r²SCAN+rVV10's value. RPBE, without dispersion, has the opposite sign to r²SCAN+rVV10.", "zero_point_term_to_add_eV": {"r²SCAN+rVV10": -0.03}}], "rate_constants": {"about": "log₁₀ of rates in s⁻¹ over one saddle at one site, by harmonic transition-state theory. Each takes its method's energies, and r²SCAN+rVV10's quantum vibrations of the atoms that the zero-point terms cover, with those under 50 cm⁻¹ raised to that. The spread is that of the methods with dispersion. It isn't the whole error, since tunnelling, other paths, anharmonic motion and the other atoms' entropy are left out. None is given where a barrier is too low for the theory, or from a molecule that the method binds by under 3kT. They haven't been checked against measurements, and aren't rates of growth or etching.", "tables": [{"of": "From the gas over the saddle. It's for a free site and an ideal gas at 1 Torr, and holds while adsorbed molecules mostly desorb again. None is given where they would mostly fill the site.", "rates": [{"celsius": 150, "log10_per_second": {"r²SCAN+rVV10": -19.3, "HSE06-D3(BJ)": -21.6, "rev-vdW-DF2": -17.0, "RPBE": -18.6}, "spread_in_decades": 4.6}, {"celsius": 250, "log10_per_second": {"r²SCAN+rVV10": -15.3, "HSE06-D3(BJ)": -17.1, "rev-vdW-DF2": -13.4, "RPBE": -14.7}, "spread_in_decades": 3.7}, {"celsius": 350, "log10_per_second": {"r²SCAN+rVV10": -12.6, "HSE06-D3(BJ)": -14.1, "rev-vdW-DF2": -11.0, "RPBE": -12.1}, "spread_in_decades": 3.1}]}, {"of": "From the adsorbed complex over the saddle. The molecule can desorb instead, so this doesn't rank gases by how readily they react.", "rates": [{"celsius": 150, "log10_per_second": {"r²SCAN+rVV10": -11.5, "HSE06-D3(BJ)": -13.7, "rev-vdW-DF2": -8.9, "RPBE": null}, "spread_in_decades": 4.8}, {"celsius": 250, "log10_per_second": {"r²SCAN+rVV10": -7.2, "HSE06-D3(BJ)": -8.9, "rev-vdW-DF2": -5.0, "RPBE": null}, "spread_in_decades": 3.9}, {"celsius": 350, "log10_per_second": {"r²SCAN+rVV10": -4.2, "HSE06-D3(BJ)": -5.7, "rev-vdW-DF2": -2.4, "RPBE": null}, "spread_in_decades": 3.3}]}, {"of": "Backwards from the path's end over the saddle. The molecule can desorb instead, so this doesn't rank gases by how readily they react.", "rates": [{"celsius": 150, "log10_per_second": {"r²SCAN+rVV10": -3.5, "HSE06-D3(BJ)": -4.2, "rev-vdW-DF2": -0.1, "RPBE": null}, "spread_in_decades": 4.1}, {"celsius": 250, "log10_per_second": {"r²SCAN+rVV10": -0.6, "HSE06-D3(BJ)": -1.1, "rev-vdW-DF2": 2.2, "RPBE": null}, "spread_in_decades": 3.3}, {"celsius": 350, "log10_per_second": {"r²SCAN+rVV10": 1.5, "HSE06-D3(BJ)": 1.0, "rev-vdW-DF2": 3.8, "RPBE": null}, "spread_in_decades": 2.8}]}]}, "notes": ["The first search's path had its top at +1.80 eV from the reactants apart in r²SCAN+rVV10, and a saddle at which none of the step's bonds was clearly changing. So the search was repeated from another seed. That gave a path whose saddles and end reach +1.80 eV, and whose reaction energy is +0.66 eV. It may have had no saddle, or a higher start. It was less sound or not clearly better, so this record gives the first. The first's reaction energy is +0.66 eV.", "HSE06-D3(BJ)'s values are less sure, since the program warned of the saddle (changed order, lower energy magnetic state).", "rev-vdW-DF2's values are less sure, since the program warned of the surface before the step, the saddle, the path's end, the adsorbed complex and the surface after the step (lower energy magnetic state, changed order, unconfirmed state).", "RPBE's values are less sure, since the program warned of the surface before the step, the saddle, the path's end, the adsorbed complex and the surface after the step (lower energy magnetic state, changed order, unconfirmed state).", "In RPBE the atoms' moments differ much from r²SCAN+rVV10's in the saddle.", "In 5 of the slabs the program warned of a lower magnetic state than the order that is kept."], "states": {"about": "All of these are r²SCAN+rVV10's, unless a key names another method. An atom's number is its place in the cell, and a bonded neighbour is any atom within about 1.3 times the sum of the covalent radii, which at a saddle can be a mere contact. Energies count from the surface before the step, with any arriving gas far away. An imaginary wavenumber is from DFT's curvature along a direction that the optimiser's model gave, so its size is a lower limit. Stiff vibrations are the harmonic ones above 1300 cm⁻¹, of the atoms around the reacting bonds alone. Atoms' moments are Hirshfeld's. A slab's gap and edges are those of the whole thin slab at its k-points, surface states and underside included, so they aren't the material's own. Where a molecule has no bound empty level, its LUMO is a state of its box. The dipole is the whole cell's, and is positive where its positive end is on top.", "in_order": [{"state": "the surface before the step", "is": "a minimum", "lengths_Å": {"Cl73–Cu22": 2.28}, "bonded_neighbours_Å": {"Cu22": "Cl46 2.28, Cl54 2.28, Cl81 2.28, Cl73 2.28", "Cl73": "Cu22 2.28, Cu18 2.28"}, "bader_charges_e": {"Cu22": 1.01, "Cl73": -0.51}, "moments_muB": {"cell": 30.0, "Cu22": 0.58}, "gap_eV": {"r²SCAN+rVV10": 0.87, "HSE06-D3(BJ)": 2.53}, "band_edges_from_the_vacuum_eV": {"r²SCAN+rVV10": {"highest_filled": -7.12, "lowest_empty": -6.25}, "HSE06-D3(BJ)": {"highest_filled": -7.99, "lowest_empty": -5.45}}, "dipole_e_Å": 0.0}, {"state": "the arriving gas", "is": "a molecule of CH₂O₂", "lengths_Å": {"H91–O92": 0.97}, "stiff_vibrations_per_cm": [1302, 1404, 1809, 3031, 3709], "bonded_neighbours_Å": {"H91": "O92 0.97", "O92": "H91 0.97, C93 1.34", "O94": "C93 1.20"}, "bader_charges_e": {"H91": 0.59, "O92": -1.15, "O94": -1.21}, "homo_lumo_gap_eV": {"r²SCAN+rVV10": 6.06, "HSE06-D3(BJ)": 7.47}}, {"state": "the adsorbed complex", "is": "a minimum off the path, the lowest that was found with the gas whole, which may lie at another site", "energy_eV": -0.23, "lengths_Å": {"H91–O92": 0.97, "H91–Cl81": 2.42, "O94–Cl55": 3.32}, "stiff_vibrations_per_cm": [1318, 1407, 1788, 3026, 3605], "bonded_neighbours_Å": {"Cl55": "Cu10 2.28, Cu6 2.28", "Cl81": "Cu25 2.29, Cu22 2.29", "H91": "O92 0.97", "O92": "H91 0.97, C93 1.34", "O94": "C93 1.20"}, "bader_charges_e": {"Cl55": -0.5, "Cl81": -0.53, "H91": 0.6, "O92": -1.16, "O94": -1.21, "sum over the atoms from the gas": -0.01}, "moments_muB": {"cell": 30.0, "Cu22": 0.58}, "gap_eV": {"r²SCAN+rVV10": 0.86, "HSE06-D3(BJ)": 2.53}, "dipole_e_Å": 0.02}, {"state": "the path's start", "is": "a minimum", "energy_eV": 0.16, "lengths_Å": {"O94–Cu22": 2.0, "H91–Cl73": 2.01, "H91–O92": 1.0, "Cl73–Cu22": 2.52}, "other_bonds_since_the_reactants": "Cu22–Cl55 formed, and Cu22–Cl46 parted"}, {"state": "the saddle", "is": "a saddle", "energy_eV": 1.8, "lengths_Å": {"O94–Cu22": 1.94, "H91–Cl73": 1.37, "H91–O92": 1.44, "Cl73–Cu22": 4.69}, "angles_deg": {"Cl73–Cu22–O94": 76, "O92–H91–Cl73": 167, "Cu22–Cl73–H91": 33}, "imaginary_wavenumber_per_cm": 39, "stiff_vibrations_per_cm": [1337, 1378, 1494, 1837, 3028], "bonded_neighbours_Å": {"Cu22": "O94 1.94, Cl81 2.25, Cl55 2.31, Cl54 2.32", "Cl73": "H91 1.37", "H91": "Cl73 1.37", "O92": "C93 1.25", "O94": "C93 1.26, Cu22 1.94"}, "bader_charges_e": {"Cu22": 1.06, "Cl73": -0.52, "H91": 0.47, "O92": -1.24, "O94": -1.15}, "moments_muB": {"cell": 30.0, "Cu22": 0.58}, "gap_eV": {"r²SCAN+rVV10": 0.64, "HSE06-D3(BJ)": 2.3}, "dipole_e_Å": 0.07, "other_bonds_since_the_reactants": "Cu22–Cl55 formed, and Cu18–Cl73 and Cu22–Cl46 parted"}, {"state": "the path's end", "is": "a minimum", "energy_eV": 0.46, "lengths_Å": {"O94–Cu22": 1.94, "H91–Cl73": 1.29, "H91–O92": 3.33, "Cl73–Cu22": 6.47}, "stiff_vibrations_per_cm": [1342, 1381, 1577, 2826, 3026], "bonded_neighbours_Å": {"Cu22": "O94 1.94, Cl54 2.28, Cl81 2.29, Cl46 2.29", "Cl73": "H91 1.29", "H91": "Cl73 1.29", "O92": "C93 1.27, Cu18 1.97", "O94": "C93 1.24, Cu22 1.94"}, "bader_charges_e": {"Cu22": 1.07, "Cl73": -0.33, "H91": 0.32, "O92": -1.25, "O94": -1.18}, "moments_muB": {"cell": 30.0, "Cu22": 0.6}, "gap_eV": {"r²SCAN+rVV10": 0.85, "HSE06-D3(BJ)": 2.52}, "dipole_e_Å": 0.0, "other_bonds_since_the_reactants": "Cu18–O92 formed, and Cu18–Cl73 parted"}, {"state": "the surface after the step", "is": "a minimum", "lengths_Å": {"O94–Cu22": 1.94}, "stiff_vibrations_per_cm": [1347, 1378, 1582, 3023], "bonded_neighbours_Å": {"Cu22": "O94 1.94, Cl54 2.28, Cl81 2.29, Cl46 2.29", "O92": "C93 1.27, Cu18 1.96", "O94": "C93 1.24, Cu22 1.94"}, "bader_charges_e": {"Cu22": 1.07, "O92": -1.25, "O94": -1.18}, "moments_muB": {"cell": 30.0, "Cu22": 0.6}, "gap_eV": {"r²SCAN+rVV10": 0.86, "HSE06-D3(BJ)": 2.53}, "band_edges_from_the_vacuum_eV": {"r²SCAN+rVV10": {"highest_filled": -6.91, "lowest_empty": -6.04}, "HSE06-D3(BJ)": {"highest_filled": -7.78, "lowest_empty": -5.24}}, "dipole_e_Å": 0.2, "other_bonds_since_the_reactants": "Cu18–O92 formed"}, {"state": "the leaving gas", "is": "a molecule of HCl", "lengths_Å": {"H91–Cl73": 1.28}, "stiff_vibrations_per_cm": [2971], "bonded_neighbours_Å": {"Cl73": "H91 1.28", "H91": "Cl73 1.28"}, "bader_charges_e": {"Cl73": -0.29, "H91": 0.29}, "homo_lumo_gap_eV": {"r²SCAN+rVV10": 7.77, "HSE06-D3(BJ)": 8.29}}]}, "structures": {"about": "Positions in Å of the reacting groups and the atoms that hold them, with the vacuum along +z. The minima and saddles are r²SCAN+rVV10's. The slab is periodic in its plane, so two bonded atoms may be printed a cell apart.", "the path's start": "Cu18 7.89 10.50 12.97; Cu22 5.85 7.25 14.59; Cl46 7.70 8.72 11.65; Cl54 5.37 6.46 12.48; Cl55 7.96 6.31 14.56; Cl73 6.23 9.73 14.36; Cl81 3.63 7.25 14.93; H91 7.07 9.44 16.17; O92 7.26 9.15 17.11; C93 6.70 8.01 17.36; O94 6.09 7.29 16.57; H95 6.82 7.69 18.40", "the saddle": "Cu18 8.04 10.59 12.97; Cu22 5.83 6.62 14.65; Cl46 7.47 8.78 11.95; Cl54 5.44 6.30 12.39; Cl55 8.08 6.13 14.54; Cl73 5.86 11.05 16.19; Cl81 3.68 7.25 14.81; H91 6.41 9.80 16.27; O92 6.78 8.42 16.10; C93 6.43 7.56 16.93; O94 5.95 6.44 16.58; H95 6.51 7.74 18.01", "the path's end": "Cu18 7.77 10.73 13.07; Cu22 6.02 7.68 13.50; Cl46 7.44 8.75 12.06; Cl54 5.45 6.21 11.85; Cl55 7.99 6.15 14.55; Cl73 6.30 12.69 17.58; Cl81 4.07 7.09 14.54; H91 5.75 13.04 16.47; O92 6.20 10.60 14.25; C93 6.24 9.81 15.25; O94 6.40 8.58 15.17; H95 6.12 10.25 16.25"}, "notes_on_the_results": {"doubts": ["At the saddle none of the step's own bonds is clearly forming or breaking: each is either well beyond a bond's length or little changed by the unstable mode, in which Cl73 moves most. So it's either a very loose saddle or that of another motion on the way, such as a group's turning. Values that rest on it are this path's, and a better path may lie lower."]}, "run_times": ["search for a molecule's low forms with the learned potential OrbMol-v2, 2 runs (2 to 5 atoms): 9 to 11 s each on 8 vCPUs (AMD EPYC).", "search for the step's paths with the learned potential PET-MAD and D3(BJ), 2 runs (95 atoms): 3,897 to 4,752 s each on 16 vCPUs (AMD EPYC).", "r²SCAN+rVV10 relaxation, with the learned potential PET-MAD choosing the steps, 14 runs (90 to 95 atoms): 189 to 615 s each on 16 vCPUs (AMD EPYC, Intel Xeon).", "r²SCAN+rVV10 single point, with a search for lower electronic states, 20 runs (90 to 95 atoms): 126 to 450 s each on 16 vCPUs (AMD EPYC, Intel Xeon).", "r²SCAN+rVV10 relaxation of a molecule in the DFT code, with the learned potential PET-MAD choosing the steps, 4 runs (2 to 5 atoms): 14 to 19 s each on 8 vCPUs (AMD EPYC).", "r²SCAN+rVV10 single point of a molecule in the DFT code, with a search for lower electronic states, 6 runs (2 to 5 atoms): 13 to 40 s each on 8 vCPUs (AMD EPYC).", "r²SCAN+rVV10 search for saddles and their ends in the DFT code, with the learned potential PET-MAD choosing the steps, 2 runs (95 atoms): 4,117 to 5,091 s each on 16 vCPUs (AMD EPYC).", "rev-vdW-DF2 single point of a molecule in the DFT code, with a search for lower electronic states, 4 runs (2 to 5 atoms): 12 to 21 s each on 8 vCPUs (AMD EPYC).", "RPBE single point of a molecule in the DFT code, with a search for lower electronic states, 4 runs (2 to 5 atoms): 8 to 13 s each on 8 vCPUs (AMD EPYC).", "HSE06-D3(BJ) single point of a molecule in the DFT code, with a search for lower electronic states, 4 runs (2 to 5 atoms): 10 to 28 s each on 8 vCPUs (AMD EPYC).", "rev-vdW-DF2 single point, with a search for lower electronic states, 3 runs (90 to 93 atoms): 92 to 402 s each on 16 vCPUs (AMD EPYC, Intel Xeon).", "RPBE single point, with a search for lower electronic states, 3 runs (90 to 93 atoms): 75 to 131 s each on 16 vCPUs (AMD EPYC, Intel Xeon).", "HSE06-D3(BJ) single point, with a search for lower electronic states, 3 runs (90 to 93 atoms): 16 to 24 s each on one H200.", "rev-vdW-DF2 single points on 4 structures in the DFT code, with a search for lower electronic states, 2 runs (95 atoms): 993 to 1,114 s each on 16 vCPUs (AMD EPYC, Intel Xeon).", "RPBE single points on 4 structures in the DFT code, with a search for lower electronic states, 2 runs (95 atoms): 759 to 780 s each on 16 vCPUs (AMD EPYC).", "HSE06-D3(BJ) single points on 4 structures in the DFT code, with a search for lower electronic states (95 atoms): 132 s on one H200.", "r²SCAN+rVV10 force constants by finite differences in the DFT code, 10 runs (90 to 95 atoms): 908 to 7,604 s each on 16 vCPUs (AMD EPYC, Intel Xeon).", "r²SCAN+rVV10 force constants by finite differences in the DFT code, 2 runs (2 to 5 atoms): 23 to 71 s each on 8 vCPUs (AMD EPYC).", "HSE06-D3(BJ) single points on 4 structures in the DFT code, with a search for lower electronic states (95 atoms): 7,344 s on 16 vCPUs (Intel Xeon).", "search for bound states with the learned potential PET-MAD and D3(BJ) (95 atoms): 228 s on 16 vCPUs (AMD EPYC).", "search for low forms with the learned potential PET-MAD and D3(BJ) (93 atoms): 1,017 s on 16 vCPUs (AMD EPYC).", "anneals by molecular dynamics, and relaxations with a learned potential, and not DFT (93 atoms): 93 s on one shared H100.", "r²SCAN+rVV10 relaxation of a molecule in the DFT code, with the learned potential OrbMol-v2 choosing the steps, 2 runs (2 to 5 atoms): 13 to 16 s each on 16 vCPUs (AMD EPYC).", "ωB97M-V single point of a molecule in the DFT code, with a search for lower electronic states, 2 runs (2 to 5 atoms): 60 to 72 s each on 8 vCPUs (AMD EPYC)."]}